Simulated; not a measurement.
{"formula": "Mn2PS6", "space_group": "P-31m", "property": "lattice thermal conductivity", "of": {"temperature_K": 300}, "method": {"name": "the phonons' Boltzmann equation with three-phonon, four-phonon and isotope scattering but none by spins, and wave-like tunnelling between branches, on forces from r²SCAN+rVV10", "program": "The DFT code, phono3py 4.13 and FourPhonon 1.3, with our own scripts for the force constants", "known_error": "In our test of r²SCAN+rVV10 near 300 K on 14 crystals of layers or chains, and none of molecules, it was typically a factor of 1.4 from the measured value, and mostly too high. None of those was a metal or a magnet, or held hydrogen."}, "notes": ["The conductivity is a mean over directions, for the perfect lattice as it is at 0 K, whether or not that survives to this temperature.", "Across weak bonds the value is the least sure: in three layered crystals, other random supercells moved it by 11 to 24%, and the ratio of the best direction to the worst by up to 37%.", "The forces are those of the antiferromagnetic state that was calculated, at 0 K. Heat that the spins carry is left out, and so is their scattering of phonons. That scattering would lower the lattice's part, above all where the spins are disordered. In our test at 300 K, MnF₂, MnO and MnTe, and NiO and Fe₂O₃ with a U, came out at 0.7 to 1.4 times their measured conductivities, but Cr₂O₃ at 3.4 times.", "The strongest bonds set the cubic forces' share, which says little of a loosely held atom.", "The carriers' medians are weighted by the heat that each mode carries, and that of the free path needn't be the product of the other two. These medians follow whichever modes still carry the heat, so more scattering can raise them.", "The carriers' speed along a direction is only its part that way, and the figures that name no direction are of the mean.", "Branches are counted from the lowest at each wavevector.", "The phonons' mesh has 1,331 wavevectors, and a listed mode's share of the heat is that of all its equivalent wavevectors together. The modes nearest Γ also stand for the longer waves that the mesh misses, so their shares, and those of the lowest frequencies, depend on the mesh.", "Tunnelling between branches is in the conductivity, and is left out of the shares of the heat and of the medians.", "The grains' walls are taken to scatter every phonon. The values by axis within one grain include tunnelling.", "The crystal is taken as perfectly ordered, and any mixing of its elements on one kind of site, as in a solid solution, would usually lower the conductivity, and greatly if their masses differ widely.", "The heat capacity and the diffusivity too are the vibrations' alone.", "Wavevectors q are in the reciprocal axes of the conventional cell.", "The remaining notes are on the crystal's structure and ground state.", "Without a U, the gap in r²SCAN+rVV10 of a compound with moments on an open d shell can be several times too narrow.", "r²SCAN+rVV10 can choose the wrong magnetic order, or give one to a crystal that really has none."], "caution": "Some of these results are doubtful; see the notes after them.", "values": {"conductivity_W_per_m_K": 34, "conductivity_by_axis_W_per_m_K": {"a": 49, "b": 49, "c": 2.4}, "isotopically_pure_conductivity_W_per_m_K": 34, "conductivity_in_100_nm_grains_W_per_m_K": 19, "conductivity_by_axis_within_one_100_nm_grain_W_per_m_K": {"a": 27, "b": 27, "c": 1.2}, "frequency_below_which_heat_is_carried_in_100_nm_grains_cm-1": {"50%": 128, "90%": 230}, "percent_of_heat_by_the_lowest_three_branches_in_100_nm_grains": 57, "lattice_thermal_diffusivity_mm2_per_s": 17, "isochoric_heat_capacity_MJ_per_m3_K": 1.99, "heat_carriers": {"median_free_path_nm": 70, "median_speed_km_per_s": 3.7, "median_lifetime_ps": 16, "percent_of_heat_capacity_that_carries_half_the_heat": 4.5}, "heat_carriers_along_the_best_direction": {"median_speed_km_per_s": 3.1, "median_lifetime_ps": 16, "percent_of_heat_capacity_that_carries_half_the_heat": 2.8}, "heat_carriers_along_the_worst_direction": {"median_speed_km_per_s": 1.7, "median_lifetime_ps": 41, "percent_of_heat_capacity_that_carries_half_the_heat": 0.18}, "frequency_below_which_heat_is_carried_cm-1": {"50%": 100, "90%": 209}, "percent_of_heat_by_frequency_cm-1": {"0 to 50": 17, "50 to 75": 11, "75 to 100": 21, "100 to 125": 10, "125 to 150": 12, "150 to 175": 9, "175 to 200": 8, "200 to 225": 5, "225 to 250": 3, "over 250": 4}, "percent_of_heat_by_branch": {"1": 17, "2": 22, "3": 29, "4": 9, "5": 5, "6": 7, "7 to 27": 12}, "modes_that_carry_the_most_heat": [{"branch": 3, "at": "q = (1/11, 0, 1/11)", "equivalent_wavevectors": 12, "frequency_cm-1": 46, "speed_km_per_s": 7.0, "lifetime_ps": 42, "percent_of_heat": 2.5}, {"branch": 3, "at": "q = (1/11, 0, 0)", "equivalent_wavevectors": 6, "frequency_cm-1": 44, "speed_km_per_s": 7.2, "lifetime_ps": 66, "percent_of_heat": 2.5}, {"branch": 2, "at": "q = (1/11, 0, 1/11)", "equivalent_wavevectors": 12, "frequency_cm-1": 30, "speed_km_per_s": 4.6, "lifetime_ps": 71, "percent_of_heat": 1.8}, {"branch": 3, "at": "q = (1/11, 0, 2/11)", "equivalent_wavevectors": 12, "frequency_cm-1": 48, "speed_km_per_s": 6.5, "lifetime_ps": 32, "percent_of_heat": 1.3}, {"branch": 2, "at": "q = (1/11, 0, 0)", "equivalent_wavevectors": 6, "frequency_cm-1": 29, "speed_km_per_s": 4.7, "lifetime_ps": 74, "percent_of_heat": 1.2}, {"branch": 3, "at": "q = (2/11, 0, 1/11)", "equivalent_wavevectors": 12, "frequency_cm-1": 88, "speed_km_per_s": 6.8, "lifetime_ps": 25, "percent_of_heat": 1.1}, {"branch": 2, "at": "q = (1/11, 0, 2/11)", "equivalent_wavevectors": 12, "frequency_cm-1": 33, "speed_km_per_s": 4.2, "lifetime_ps": 61, "percent_of_heat": 1.0}, {"branch": 3, "at": "q = (2/11, 0, 2/11)", "equivalent_wavevectors": 12, "frequency_cm-1": 89, "speed_km_per_s": 6.6, "lifetime_ps": 22, "percent_of_heat": 0.8}], "heat_capacity_weighted_anharmonic_linewidth_percent_of_frequency": 0.38, "cubic_forces_at_classical_thermal_displacements_percent_of_harmonic": 15, "four_phonon_percent_of_heat_carrying_phonons_scattering": 6, "tunnelling_percent_of_conductivity": 1}, "structure": {"cell": {"a": 5.755, "c": 5.648}, "sites": [["Mn", "2c", "1/3", "2/3", 0], ["P", "1a", 0, 0, 0], ["S", "6k", 0.3266, 0, 0.2267]], "relaxed_in": "r²SCAN+rVV10", "starting_structure": "a calculated one from the Alexandria database"}, "ground_state": {"method": "r²SCAN+rVV10", "program": "dft", "energy_above_hull_meV_per_atom": 34, "magnetic_order": "antiferromagnetic"}, "notes_on_the_results": {"notes": ["The force constants were fitted to the forces in 52 randomly displaced supercells, without the long-range forces of Born charges, which couldn't be calculated.", "The conductivity would be 8% higher without four-phonon scattering, and 11% lower in the relaxation-time approximation.", "Our own correction for the longest sound waves, which phono3py's mesh samples poorly, gives 4% of the conductivity.", "By the fitted force constants, the lowest optical mode at Γ is 159 cm⁻¹, with 56% of its kinetic energy on Mn and 44% on S; and the lowest mode of the waves that double the cell, at A, is 32 cm⁻¹, moving the atoms mostly perpendicular to c, with 56% of its kinetic energy on S and 34% on Mn. Under 40 cm⁻¹ the fit can be off by tens of cm⁻¹, and can hide a weak instability. A mode can be low because its atoms are heavy, so these shares needn't show which atom is held most loosely.", "A separate calculation of its harmonic spectrum, by frozen waves, found no imaginary mode at its own wavevectors."]}, "run_times": {"this_property": ["Drawing of randomly displaced supercells: 2 s on 4 vCPUs (AMD EPYC).", "r²SCAN+rVV10 single point, 56 runs (spin-polarised): from 36 s (54 atoms, 18 k-points) to 3.5 min (90 atoms, 36 k-points) on 16 vCPUs, summing to 90 min.", "PBEsol+U single point, 12 runs (18 atoms, 32 k-points, spin-polarised): from 8 s (light settings) to 21 s on 4 vCPUs (AMD EPYC), summing to 2.8 min.", "PBEsol+U search for the lowest filling of the orbitals, 2 runs (18 atoms, 12 k-points, spin-polarised, light settings): 7 to 11 s each on 4 vCPUs (AMD EPYC).", "PBEsol+U relaxation, 3 runs (18 atoms, spin-polarised): from 13 s (147 k-points, 4 steps) to 26 s (150 k-points, 10 steps) on 16 vCPUs (AMD EPYC), summing to 55 s.", "PBEsol+U single point with band energies, 2 runs (18 atoms, 324 k-points, spin-polarised): 16 s (bands at 15 k-points) and 25 s (bands at 98 k-points) on 16 vCPUs (AMD EPYC).", "phono3py and FourPhonon, phonon Boltzmann transport with three-phonon scattering and randomly sampled four-phonon processes, after a fit of force constants to given forces (9 atoms, 1,331 three-phonon q-points): 4.5 min on 16 vCPUs (AMD EPYC).", "Together these used 26 vCPU-hours."]}}